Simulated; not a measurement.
{"material": "amorphous Ga₀.₅Ge₀.₅O₁.₅N₀.₁₇ on 4H-SiC", "family": "amorphous insulators on GaN and silicon carbide", "design": {"channel": "4H-SiC", "host": "Ge", "guest": "Ga", "share": 0.5, "nitrogen": 0.1}, "what": "one cell of amorphous Ga₀.₅Ge₀.₅O₁.₅N₀.₁₇", "formula": "Ga22Ge22N8O65", "method": "Quenched from the melt with the learned potential PET-MAD, which also gave the vibrations, and relaxed with its cell in r²SCAN (our DFT code). The gap with vibrations is from one snapshot, so its difference from the gap at rest is noisy. A gap is at Γ. It passes over one filled level for every 20 anions, and up to as many empty ones that are spread over fewer than ten atoms. The optical permittivity is from r²SCAN in VASP.", "check_against_measurements": {"summary": "Barriers for holes were compared with 18 photoemission values from three groups, mostly of simple oxides on GaN. A change of insulator within one group's values was 0.63 eV off, against 1.03 eV for predicting no change, but among the metal oxides alone it was hardly better than predicting no change. Barriers for electrons failed the same check (1.6 eV off, no better than no change), and oxynitrides, the interface's own dipole and the other properties are unchecked.", "properties": {"barrier for holes": {"bar": "missed, with an error in a change of 0.63 eV, where 0.5 was allowed and predicting no change gives 1.03", "least_change_taken_as_resolved": "0.65 eV"}}, "failed": {"barrier for electrons": "an error in a change of 1.63 eV, against a bar of 0.50 and 1.60 for predicting no change"}}, "caveats": ["By our own rule, a cell is partly crystallised if its cations' strongest Bragg peak is over half a perfect crystal's. Glassy ones have 0.15 to 0.4 of it, and some lie between.", "The hybrid's gaps of these glasses can miss those of real films by about 2 eV either way. Silica's is 9.9 eV against a measured 8.9 (Afanas'ev and Stesmans, 2000), and MgO's barriers on GaN are 2.3 eV for holes and 0.1 for electrons, against a measured 1.2 and 2.8 (Supardan and colleagues, 2019)."], "caution": "Some of these results are doubtful; see the notes after them.", "quench_ps": 15.0, "partly_crystallised": false, "density_g_cm3": 4.317, "optical_permittivity_zz": 3.184, "gap_ev": {"r2scan": 2.773, "hse06": 3.863, "dielectric_dependent_pbe0": 5.236, "dielectric_dependent_pbe0_with_vibrations": 5.119}, "cations": {"Ga": {"anions_around": 4.227, "median_bond_angstrom": 1.88}, "Ge": {"anions_around": 4.136, "median_bond_angstrom": 1.771}}, "largest_force_left_ev_angstrom": 0.015, "structure_from_learned_potential": {"lattice_angstrom": [[11.841, 0.0, 0.0], [0.0, 11.841, 0.0], [0.0, 0.0, 11.841]], "sites_fractional": [["O", 0.0937, 0.7275, 0.821], ["Ga", 0.3102, 0.1482, 0.0646], ["O", 0.6057, 0.8604, 0.2798], ["O", 0.1186, 0.3741, 0.5271], ["Ga", 0.9775, 0.9271, 0.4111], ["O", 0.5881, 0.7678, 0.5423], ["Ga", 0.3073, 0.5067, 0.7761], ["O", 0.9471, 0.8552, 0.6971], ["O", 0.5275, 0.8038, 0.8331], ["Ga", 0.2342, 0.9048, 0.4906], ["O", 0.2114, 0.4114, 0.8619], ["O", 0.8041, 0.22, 0.905], ["N", 0.166, 0.594, 0.4276], ["O", 0.5789, 0.4189, 0.1489], ["O", 0.39, 0.2918, 0.0926], ["O", 0.0276, 0.2978, 0.8676], ["O", 0.7943, 0.6788, 0.6486], ["O", 0.0354, 0.1494, 0.2885], ["Ge", 0.6918, 0.5155, 0.1567], ["Ge", 0.1584, 0.0735, 0.2659], ["O", 0.7035, 0.5672, 0.4997], ["O", 0.7572, 0.1992, 0.6946], ["O", 0.4193, 0.6628, 0.3228], ["O", 0.6117, 0.8988, 0.0416], ["O", 0.884, 0.4553, 0.6226], ["Ga", 0.9062, 0.2395, 0.776], ["Ge", 0.109, 0.688, 0.3208], ["O", 0.0959, 0.3937, 0.0765], ["Ga", 0.4867, 0.0653, 0.77], ["Ga", 0.6628, 0.2029, 0.8356], ["O", 0.938, 0.0796, 0.0845], ["Ge", 0.2414, 0.0641, 0.7089], ["O", 0.1485, 0.9752, 0.3787], ["Ga", 0.3291, 0.3164, 0.2423], ["Ge", 0.6, 0.7854, 0.1491], ["O", 0.3012, 0.5542, 0.1437], ["N", 0.8141, 0.7187, 0.9091], ["Ge", 0.2359, 0.644, 0.5594], ["O", 0.3968, 0.0285, 0.0627], ["Ge", 0.9653, 0.3541, 0.5453], ["O", 0.6014, 0.173, 0.1011], ["O", 0.5172, 0.976, 0.6397], ["O", 0.2068, 0.1753, 0.959], ["Ge", 0.7426, 0.5042, 0.6375], ["O", 0.7995, 0.8079, 0.4327], ["Ge", 0.5434, 0.303, 0.0713], ["O", 0.9786, 0.2425, 0.6404], ["Ga", 0.8328, 0.7782, 0.7645], ["N", 0.708, 0.5131, 0.7926], ["Ga", 0.7608, 0.8666, 0.2926], ["Ge", 0.3654, 0.681, 0.1902], ["O", 0.8192, 0.2283, 0.2384], ["O", 0.2883, 0.0332, 0.5699], ["O", 0.2143, 0.7612, 0.2259], ["N", 0.6414, 0.385, 0.6047], ["Ge", 0.5711, 0.4755, 0.8533], ["Ga", 0.8728, 0.0826, 0.9477], ["O", 0.5374, 0.5729, 0.9547], ["O", 0.4569, 0.3262, 0.3221], ["O", 0.8326, 0.2907, 0.4726], ["O", 0.9365, 0.507, 0.8633], ["O", 0.6288, 0.6425, 0.1899], ["Ga", 0.9682, 0.0112, 0.6759], ["Ge", 0.8089, 0.566, 0.9034], ["O", 0.528, 0.2158, 0.7337], ["N", 0.1751, 0.7856, 0.5693], ["O", 0.0096, 0.8095, 0.0885], ["Ge", 0.1577, 0.5105, 0.138], ["O", 0.7121, 0.8793, 0.74], ["O", 0.3832, 0.6518, 0.5591], ["Ga", 0.8414, 0.3546, 0.3211], ["Ge", 0.1233, 0.4477, 0.3988], ["Ga", 0.4591, 0.7059, 0.938], ["N", 0.4541, 0.4519, 0.7549], ["O", 0.2069, 0.5565, 0.6727], ["O", 0.2026, 0.4028, 0.2776], ["O", 0.585, 0.3333, 0.9249], ["O", 0.6235, 0.1883, 0.4724], ["O", 0.1247, 0.5888, 0.0017], ["Ga", 0.0989, 0.8167, 0.7003], ["Ge", 0.9063, 0.1145, 0.2212], ["Ga", 0.5429, 0.0441, 0.0358], ["Ge", 0.1904, 0.6934, 0.9209], ["O", 0.8176, 0.9384, 0.9438], ["O", 0.0112, 0.7898, 0.3498], ["O", 0.2121, 0.2079, 0.7213], ["Ge", 0.1453, 0.8489, 0.1131], ["O", 0.4321, 0.1048, 0.399], ["N", 0.4514, 0.7549, 0.092], ["O", 0.1662, 0.9902, 0.144], ["O", 0.7747, 0.5052, 0.0349], ["O", 0.3228, 0.6428, 0.8707], ["O", 0.9574, 0.0191, 0.5264], ["O", 0.9746, 0.4131, 0.3877], ["Ga", 0.6678, 0.9096, 0.8913], ["Ga", 0.4542, 0.7342, 0.452], ["Ga", 0.8667, 0.8104, 0.0288], ["Ge", 0.7311, 0.71, 0.5163], ["O", 0.2628, 0.1701, 0.2233], ["O", 0.3445, 0.0263, 0.803], ["O", 0.1236, 0.9766, 0.7186], ["O", 0.416, 0.2987, 0.5489], ["N", 0.5987, 0.0587, 0.8806], ["O", 0.3836, 0.8748, 0.4456], ["O", 0.7737, 0.8004, 0.1527], ["Ga", 0.0535, 0.4462, 0.9347], ["Ga", 0.5727, 0.8341, 0.6861], ["O", 0.7714, 0.477, 0.2726], ["O", 0.2319, 0.8114, 0.0001], ["Ga", 0.4394, 0.0053, 0.5103], ["Ge", 0.1723, 0.2658, 0.8517], ["Ge", 0.7167, 0.2599, 0.5634], ["Ge", 0.4866, 0.2362, 0.4322], ["O", 0.0617, 0.5815, 0.2285], ["Ge", 0.5026, 0.3468, 0.6578], ["O", 0.8711, 0.9848, 0.2997], ["O", 0.9442, 0.0868, 0.8058]]}, "structure_after_r2scan": {"lattice_angstrom": [[11.99, 0.022, 0.285], [0.022, 11.69, 0.382], [0.285, 0.382, 11.775]], "sites_fractional": [["O", 0.1066, 0.727, 0.8021], ["Ga", 0.3165, 0.1548, 0.0647], ["O", 0.5889, 0.8138, 0.3], ["O", 0.1168, 0.3633, 0.5281], ["Ga", 0.9267, 0.9066, 0.4224], ["O", 0.6114, 0.7554, 0.5578], ["Ga", 0.3206, 0.5189, 0.7743], ["O", 0.9585, 0.8739, 0.7061], ["O", 0.5349, 0.8018, 0.839], ["Ga", 0.2582, 0.9225, 0.4817], ["O", 0.2157, 0.4236, 0.862], ["O", 0.7928, 0.2114, 0.86], ["N", 0.164, 0.6021, 0.4298], ["O", 0.597, 0.3836, 0.1799], ["O", 0.3975, 0.2926, 0.1004], ["O", 0.0392, 0.3074, 0.8615], ["O", 0.8385, 0.6824, 0.6521], ["O", 0.0156, 0.1284, 0.2846], ["Ge", 0.6877, 0.5018, 0.1689], ["Ge", 0.1463, 0.0712, 0.2561], ["O", 0.7311, 0.5446, 0.5359], ["O", 0.7138, 0.1229, 0.6369], ["O", 0.3807, 0.6855, 0.322], ["O", 0.6122, 0.8896, 0.056], ["O", 0.8922, 0.3995, 0.6619], ["Ga", 0.9296, 0.2483, 0.7776], ["Ge", 0.1028, 0.6982, 0.3225], ["O", 0.0838, 0.3995, 0.0818], ["Ga", 0.4719, 0.043, 0.7883], ["Ga", 0.6654, 0.1705, 0.7849], ["O", 0.9109, 0.0941, 0.0792], ["Ge", 0.2458, 0.0771, 0.6956], ["O", 0.1791, 0.9848, 0.3698], ["Ga", 0.3117, 0.3199, 0.2376], ["Ge", 0.5823, 0.7653, 0.1527], ["O", 0.2846, 0.5598, 0.14], ["N", 0.8131, 0.7188, 0.9144], ["Ge", 0.2564, 0.6549, 0.5447], ["O", 0.3983, 0.0314, 0.0523], ["Ge", 0.9683, 0.3325, 0.5425], ["O", 0.6012, 0.1558, 0.1105], ["O", 0.514, 0.9693, 0.651], ["O", 0.2194, 0.1863, 0.9578], ["Ge", 0.7556, 0.4681, 0.6696], ["O", 0.8041, 0.7892, 0.4299], ["Ge", 0.5506, 0.2929, 0.0831], ["O", 0.9798, 0.2056, 0.6331], ["Ga", 0.8467, 0.783, 0.7657], ["N", 0.7098, 0.5186, 0.8061], ["Ga", 0.7458, 0.845, 0.2924], ["Ge", 0.3411, 0.6874, 0.1857], ["O", 0.8163, 0.2369, 0.2462], ["O", 0.3078, 0.056, 0.5585], ["O", 0.2008, 0.7682, 0.2111], ["N", 0.6632, 0.3424, 0.6628], ["Ge", 0.5715, 0.4728, 0.868], ["Ga", 0.8638, 0.0796, 0.9389], ["O", 0.5308, 0.5688, 0.9653], ["O", 0.4105, 0.3555, 0.3358], ["O", 0.8397, 0.2821, 0.4778], ["O", 0.9358, 0.5084, 0.8675], ["O", 0.5997, 0.6176, 0.1868], ["Ga", 0.9713, 0.0352, 0.6636], ["Ge", 0.8087, 0.5652, 0.9117], ["O", 0.5057, 0.2017, 0.7494], ["N", 0.1933, 0.7961, 0.5581], ["O", 0.9982, 0.8203, 0.0839], ["Ge", 0.1416, 0.5158, 0.1421], ["O", 0.7211, 0.8748, 0.7412], ["O", 0.4029, 0.6683, 0.5375], ["Ga", 0.8402, 0.3585, 0.3284], ["Ge", 0.1201, 0.4567, 0.4041], ["Ga", 0.455, 0.7029, 0.9413], ["N", 0.4648, 0.457, 0.7631], ["O", 0.2325, 0.5553, 0.6589], ["O", 0.1839, 0.4052, 0.2763], ["O", 0.5825, 0.3338, 0.9391], ["O", 0.6376, 0.2982, 0.4293], ["O", 0.1166, 0.5979, 0.9995], ["Ga", 0.1051, 0.8309, 0.6829], ["Ge", 0.8868, 0.1124, 0.2208], ["Ga", 0.5465, 0.0382, 0.0355], ["Ge", 0.1901, 0.7023, 0.9124], ["O", 0.8079, 0.9359, 0.9488], ["O", 0.0153, 0.8113, 0.3412], ["O", 0.2232, 0.2229, 0.7158], ["Ge", 0.1324, 0.8597, 0.0992], ["O", 0.4933, 0.1316, 0.411], ["N", 0.4407, 0.756, 0.0893], ["O", 0.1551, 0.0001, 0.1286], ["O", 0.7682, 0.4949, 0.0428], ["O", 0.3253, 0.6501, 0.8689], ["O", 0.9396, 0.0139, 0.5162], ["O", 0.9713, 0.4207, 0.3996], ["Ga", 0.6674, 0.8939, 0.8942], ["Ga", 0.4709, 0.7562, 0.4184], ["Ga", 0.8582, 0.805, 0.0338], ["Ge", 0.7473, 0.6939, 0.5432], ["O", 0.2474, 0.1772, 0.2132], ["O", 0.3256, 0.0133, 0.8], ["O", 0.1273, 0.9957, 0.6807], ["O", 0.4345, 0.3244, 0.5574], ["N", 0.5975, 0.0424, 0.8769], ["O", 0.4106, 0.9004, 0.4397], ["O", 0.7618, 0.7747, 0.161], ["Ga", 0.0573, 0.4546, 0.9345], ["Ga", 0.5867, 0.8332, 0.6874], ["O", 0.7757, 0.4887, 0.2813], ["O", 0.2215, 0.8227, 0.9855], ["Ga", 0.4585, 0.0217, 0.5162], ["Ge", 0.1842, 0.2767, 0.8473], ["Ge", 0.7099, 0.2475, 0.5497], ["Ge", 0.492, 0.2777, 0.4274], ["O", 0.0526, 0.5908, 0.2372], ["Ge", 0.5069, 0.3412, 0.6787], ["O", 0.8357, 0.9779, 0.2988], ["O", 0.9624, 0.0876, 0.8143]]}, "notes_on_the_results": {"known_limit": "Against 12 measured cases on GaN and SiC, ten of this method's conduction edges were within about 0.8 eV, as often high as low. MgO's was about 3 eV too low, and that of an oxide of Al and Ti 1.5 eV too high. So a change in the barrier for electrons between insulators was no better than predicting none. "}, "run_times": ["r²SCAN and HSE06 on the channel's crystal in our DFT code (8 atoms): 8 s on 16 vCPUs (Intel Xeon).", "melt, quench and vibrations of the glass with PET-MAD, 6 runs (117 atoms): 1,190 to 2,198 s each on 4 vCPUs (AMD EPYC, Intel Xeon).", "r²SCAN relaxation of the glass in our DFT code, 6 runs (117 atoms): 355 to 1,028 s each on 16 vCPUs (Intel Xeon).", "levels of the glass in our DFT code, once with HSE06 and twice with dielectric-dependent PBE0, 6 runs (117 atoms): 495 to 1,225 s each on 16 vCPUs (Intel Xeon).", "melt and quench of the insulator on the channel with PET-MAD, 10 runs (291 atoms): 670 to 5,398 s each on 16 vCPUs (AMD EPYC, Intel Xeon).", "r²SCAN relaxation of the stack in our DFT code, 10 runs (387 atoms): 245 to 1,407 s each on 16 vCPUs (Intel Xeon)."]}